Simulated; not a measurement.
{"material": "amorphous Zn₀.₆Sc₀.₄O₁.₂ on SiGe₃", "family": "amorphous insulators on silicon, germanium and other cubic channels", "design": {"channel": "SiGe3", "host": "Zn", "guest": "Sc", "share": 0.4, "nitrogen": 0}, "what": "one periodic stack of amorphous Zn₀.₆Sc₀.₄O₁.₂ and SiGe₃(001), with two interfaces", "formula": "Sc26Zn39Ge64O94Si24", "method": "A stack is periodic, with two abrupt interfaces on SiGe₃(001), and has no native oxide, interlayer, hydrogen or fixed charge. The insulator has just enough extra anions to take the electrons of the faces' cut bonds. The channel is an unstrained, ordered cell of eight atoms, and not a random alloy. The insulator was melted and quenched between the faces by the learned potential PET-MAD, with every mass set to 25 u, under restraints that keep the channel whole, its back bonds free of anions, the anions apart and the film unpolarised. Then r²SCAN relaxed it for up to about eight steps at one k-point, with the channel's inner planes held, and lined up the two sides by the potentials at their atoms. The insulator's edges are medians over 6 cells of the glass alone, which PET-MAD quenched and r²SCAN relaxed. They are from PBE0 with 1/ε∞ of exact exchange, in one snapshot of PET-MAD's zero-point and 300 K vibrations. The channel's edges are HSE06's at r²SCAN's lattice, with the valence edge raised as spin–orbit coupling raises r²SCAN's. The code is our DFT code, but for the channel's lattice and spin–orbit shift and the glass's ε∞, which are VASP's.", "check_against_measurements": {"summary": "This method failed its check, against internal photoemission from one group on 12 channels and photoemission from seven groups on silicon. Between channels, a change in the insulator's conduction edge over the channel's valence edge was 0.68 eV off (root mean square), where 0.5 was allowed and predicting no change gives 0.70. A change of insulator was 0.69 eV off for electrons, against 0.64, and 0.87 for holes, against 0.92. Without silica, both were about twice as far off as predicting no change. Against internal photoemission, the conduction edges of insulators other than silica lay 0.5 eV too low on silicon, on average, and 0.5 eV too high on germanium. Barriers for holes were 0.7 eV too high on average, and Al₂O₃'s and HfO₂'s on silicon 0.9 to 2.3 eV too high. Nine of the alloy channels weren't compared, SiGe among them. The channel's gap, which the barrier for electrons subtracts, is unchecked, as are the density, the permittivity and the bonds.", "properties": {}}, "caveats": ["The potential feels no long-range field, and it sets where the ions near the interface end up, and so the interface's dipole. Melting eight pairs again in r²SCAN moved their mean barriers by up to 0.7 eV, and the standard errors leave that out.", "A stack has a gap if r²SCAN gives it over 0.3 eV at its one k-point. The others are averaged in, and the mean is unsound if they are the majority.", "By our own rule, a cell is partly crystallised if its cations' strongest Bragg peak is over half a perfect crystal's. Glassy ones have 0.15 to 0.4 of it, and some lie between.", "The hybrid's gaps of these glasses can miss those of real films by about 2 eV either way. Silica's is 9.9 eV against a measured 8.9 (Afanas'ev and Stesmans, 2000)."], "this_stack": {"electron_barrier_ev": 1.525, "hole_barrier_ev": 2.033, "r2scan_gap_at_one_k_point_ev": 0.307}, "mean_of_all_stacks": {"electron_barrier_ev": 1.097, "hole_barrier_ev": 2.464, "percent_with_a_gap": 100.0}, "partly_crystallised": false, "strongest_bragg_peak_of_the_cations": 0.208, "mean_atom_of_the_channel_faces": {"bonds_to_insulator_anions": 2.0, "bonds_to_insulator_cations": 0.062, "bonds_along_the_face": 0.0, "share_with_under_four_bonds": 0.0}, "largest_force_left_ev_angstrom": 0.078, "quench_ps": 15.6, "structure_from_learned_potential": {"lattice_angstrom": [[11.229, 0.0, 0.0], [0.0, 11.229, 0.0], [0.0, 0.0, 32.288]], "sites_fractional": [["Ge", 0.0227, 0.015, 0.4352], ["Ge", 0.2431, 0.2379, 0.4368], ["Ge", 0.9975, 0.4968, 0.4323], ["Ge", 0.2634, 0.7762, 0.4374], ["Ge", 0.4822, 0.9834, 0.4355], ["Ge", 0.7706, 0.295, 0.4279], ["Ge", 0.5161, 0.5121, 0.4319], ["Ge", 0.7286, 0.7218, 0.4363], ["Ge", 0.3762, 0.1244, 0.3912], ["Ge", 0.3713, 0.629, 0.3932], ["Ge", 0.8722, 0.1254, 0.3941], ["Ge", 0.8755, 0.6276, 0.3897], ["Si", 0.1353, 0.3789, 0.3927], ["Si", 0.1312, 0.8809, 0.3903], ["Si", 0.6285, 0.3899, 0.3848], ["Si", 0.628, 0.8746, 0.3944], ["Si", 0.2513, 0.0026, 0.3476], ["Si", 0.2515, 0.5022, 0.3494], ["Si", 0.7487, 0.9992, 0.3507], ["Si", 0.7551, 0.5063, 0.3453], ["Ge", 0.0038, 0.252, 0.3502], ["Ge", 0.004, 0.7555, 0.3487], ["Ge", 0.5029, 0.2521, 0.3484], ["Ge", 0.5011, 0.7541, 0.3497], ["Ge", 0.1264, 0.1236, 0.3043], ["Ge", 0.3736, 0.3764, 0.3043], ["Ge", 0.1264, 0.6236, 0.3043], ["Ge", 0.3736, 0.8764, 0.3043], ["Ge", 0.6264, 0.1236, 0.3043], ["Ge", 0.8736, 0.3764, 0.3043], ["Ge", 0.6264, 0.6236, 0.3043], ["Ge", 0.8736, 0.8764, 0.3043], ["Ge", 0.0014, 0.9986, 0.2599], ["Ge", 0.2486, 0.2514, 0.2599], ["Ge", 0.0014, 0.4986, 0.2599], ["Ge", 0.2486, 0.7514, 0.2599], ["Ge", 0.5014, 0.9986, 0.2599], ["Ge", 0.7486, 0.2514, 0.2599], ["Ge", 0.5014, 0.4986, 0.2599], ["Ge", 0.7486, 0.7514, 0.2599], ["Ge", 0.3736, 0.1236, 0.2164], ["Ge", 0.3736, 0.6236, 0.2164], ["Ge", 0.8736, 0.1236, 0.2164], ["Ge", 0.8736, 0.6236, 0.2164], ["Si", 0.1264, 0.3764, 0.2164], ["Si", 0.1264, 0.8764, 0.2164], ["Si", 0.6264, 0.3764, 0.2164], ["Si", 0.6264, 0.8764, 0.2164], ["Si", 0.2486, 0.9986, 0.1739], ["Si", 0.2486, 0.4986, 0.1739], ["Si", 0.7486, 0.9986, 0.1739], ["Si", 0.7486, 0.4986, 0.1739], ["Ge", 0.0014, 0.2514, 0.1739], ["Ge", 0.0014, 0.7514, 0.1739], ["Ge", 0.5014, 0.2514, 0.1739], ["Ge", 0.5014, 0.7514, 0.1739], ["Ge", 0.1264, 0.1236, 0.1304], ["Ge", 0.3736, 0.3764, 0.1304], ["Ge", 0.1264, 0.6236, 0.1304], ["Ge", 0.3736, 0.8764, 0.1304], ["Ge", 0.6264, 0.1236, 0.1304], ["Ge", 0.8736, 0.3764, 0.1304], ["Ge", 0.6264, 0.6236, 0.1304], ["Ge", 0.8736, 0.8764, 0.1304], ["Ge", 0.9979, 0.9968, 0.084], ["Ge", 0.2536, 0.251, 0.0866], ["Ge", 0.9992, 0.5006, 0.0853], ["Ge", 0.2553, 0.7518, 0.0838], ["Ge", 0.5031, 0.9938, 0.0842], ["Ge", 0.7558, 0.2457, 0.0854], ["Ge", 0.4986, 0.5005, 0.0849], ["Ge", 0.7535, 0.7493, 0.0846], ["Ge", 0.3723, 0.1234, 0.0415], ["Ge", 0.3817, 0.6283, 0.0374], ["Ge", 0.8712, 0.1176, 0.0372], ["Ge", 0.8762, 0.6218, 0.038], ["Si", 0.1336, 0.3811, 0.046], ["Si", 0.1315, 0.8812, 0.0414], ["Si", 0.6328, 0.3762, 0.0459], ["Si", 0.6439, 0.8826, 0.0419], ["Si", 0.2215, 0.0341, 0.999], ["Si", 0.2332, 0.5142, 0.9993], ["Si", 0.7447, 0.0658, 0.9755], ["Si", 0.7296, 0.5069, 0.999], ["Ge", 0.0188, 0.2484, 0.004], ["Ge", 0.0323, 0.7336, 0.9968], ["Ge", 0.5288, 0.2315, 0.0033], ["Ge", 0.5451, 0.7388, 0.997], ["Zn", 0.4251, 0.8296, 0.5235], ["O", 0.0887, 0.8166, 0.7628], ["O", 0.202, 0.3659, 0.6557], ["Zn", 0.137, 0.2284, 0.6889], ["Zn", 0.6107, 0.1277, 0.8529], ["Sc", 0.5748, 0.3455, 0.5852], ["O", 0.4692, 0.2468, 0.5421], ["O", 0.3399, 0.2385, 0.8868], ["O", 0.7577, 0.1786, 0.6466], ["O", 0.5097, 0.7925, 0.72], ["O", 0.8699, 0.4091, 0.4454], ["O", 0.1924, 0.7637, 0.4865], ["Zn", 0.9254, 0.6517, 0.6995], ["Zn", 0.6964, 0.8551, 0.7305], ["O", 0.2891, 0.4404, 0.9621], ["Zn", 0.3257, 0.1922, 0.8274], ["Sc", 0.8315, 0.3539, 0.6554], ["O", 0.6366, 0.6087, 0.9835], ["O", 0.9657, 0.9728, 0.6445], ["O", 0.1889, 0.1741, 0.7419], ["O", 0.7523, 0.0499, 0.5215], ["Zn", 0.3211, 0.9863, 0.6696], ["Zn", 0.0759, 0.3421, 0.6146], ["O", 0.1301, 0.1394, 0.9862], ["Zn", 0.439, 0.6125, 0.5928], ["Zn", 0.7402, 0.8772, 0.5241], ["O", 0.7911, 0.5335, 0.5315], ["O", 0.7795, 0.4288, 0.9604], ["O", 0.7497, 0.7137, 0.7047], ["Zn", 0.3588, 0.1998, 0.7354], ["O", 0.1501, 0.2345, 0.833], ["O", 0.842, 0.7743, 0.8618], ["O", 0.8016, 0.8874, 0.5821], ["O", 0.5263, 0.2972, 0.9529], ["O", 0.3604, 0.8496, 0.6391], ["Sc", 0.4845, 0.6542, 0.7636], ["Sc", 0.595, 0.107, 0.7586], ["O", 0.4542, 0.4941, 0.7981], ["O", 0.6604, 0.3022, 0.8658], ["O", 0.9408, 0.1177, 0.5781], ["O", 0.3668, 0.7794, 0.7907], ["O", 0.0142, 0.6703, 0.5581], ["Zn", 0.2704, 0.8445, 0.5909], ["Sc", 0.8157, 0.2957, 0.8164], ["Zn", 0.9095, 0.6504, 0.5076], ["O", 0.2712, 0.9782, 0.9561], ["Zn", 0.2761, 0.4925, 0.6858], ["Sc", 0.0747, 0.0788, 0.8582], ["Sc", 0.147, 0.0016, 0.765], ["O", 0.2202, 0.1086, 0.6498], ["O", 0.7542, 0.9368, 0.9534], ["Zn", 0.063, 0.873, 0.6995], ["O", 0.9128, 0.6398, 0.7619], ["Zn", 0.8367, 0.0912, 0.892], ["O", 0.5735, 0.7031, 0.6246], ["O", 0.6205, 0.6154, 0.4597], ["O", 0.1369, 0.6152, 0.9857], ["O", 0.4822, 0.5056, 0.8909], ["O", 0.5881, 0.7843, 0.5364], ["Sc", 0.8678, 0.0493, 0.7761], ["Zn", 0.0266, 0.5384, 0.7913], ["O", 0.7784, 0.1713, 0.9426], ["O", 0.5791, 0.5246, 0.721], ["Sc", 0.9568, 0.787, 0.804], ["O", 0.4768, 0.2637, 0.6339], ["Zn", 0.15, 0.915, 0.5191], ["O", 0.4094, 0.5451, 0.6494], ["O", 0.3916, 0.8618, 0.4569], ["O", 0.4799, 0.0328, 0.8797], ["Zn", 0.0386, 0.3465, 0.8629], ["Sc", 0.3981, 0.9093, 0.8392], ["O", 0.6105, 0.0944, 0.9926], ["Zn", 0.3064, 0.2451, 0.6218], ["O", 0.9751, 0.237, 0.67], ["O", 0.6586, 0.4328, 0.6358], ["Zn", 0.8917, 0.5547, 0.5829], ["O", 0.1293, 0.1289, 0.4318], ["O", 0.3047, 0.0212, 0.7974], ["O", 0.7161, 0.1426, 0.8009], ["O", 0.6448, 0.6754, 0.7908], ["O", 0.0149, 0.9861, 0.4896], ["O", 0.4381, 0.4214, 0.4647], ["O", 0.0139, 0.7921, 0.946], ["O", 0.5353, 0.7975, 0.8634], ["Zn", 0.3019, 0.4657, 0.7718], ["O", 0.7063, 0.2512, 0.5628], ["Zn", 0.6857, 0.316, 0.9249], ["Sc", 0.605, 0.4745, 0.8456], ["Sc", 0.7705, 0.0795, 0.5885], ["O", 0.927, 0.408, 0.6075], ["O", 0.1715, 0.2292, 0.5815], ["Sc", 0.4087, 0.9165, 0.7491], ["O", 0.3102, 0.6066, 0.7305], ["O", 0.7228, 0.0308, 0.7177], ["O", 0.0268, 0.743, 0.6654], ["O", 0.4625, 0.2214, 0.7883], ["O", 0.7143, 0.5723, 0.8776], ["Sc", 0.5908, 0.127, 0.6643], ["Zn", 0.225, 0.7299, 0.7553], ["O", 0.2427, 0.9162, 0.7186], ["O", 0.2639, 0.2377, 0.4911], ["O", 0.5421, 0.9564, 0.7911], ["O", 0.9867, 0.0144, 0.7282], ["Zn", 0.5635, 0.6584, 0.9019], ["O", 0.2261, 0.9678, 0.8749], ["Zn", 0.1322, 0.3114, 0.5278], ["O", 0.1403, 0.4349, 0.7687], ["O", 0.5082, 0.0596, 0.4823], ["Sc", 0.8851, 0.0858, 0.682], ["O", 0.2275, 0.4581, 0.5348], ["O", 0.4543, 0.0638, 0.7093], ["Zn", 0.9499, 0.3749, 0.9513], ["O", 0.0385, 0.5643, 0.4794], ["O", 0.5993, 0.2606, 0.7139], ["Zn", 0.8322, 0.3683, 0.5176], ["O", 0.6958, 0.4201, 0.7895], ["O", 0.6101, 0.0135, 0.617], ["Zn", 0.6303, 0.6102, 0.5269], ["Sc", 0.7052, 0.6117, 0.6558], ["Sc", 0.7467, 0.5703, 0.7511], ["O", 0.7079, 0.2833, 0.4776], ["O", 0.7136, 0.9871, 0.8702], ["Zn", 0.4476, 0.726, 0.6679], ["Sc", 0.3967, 0.377, 0.9188], ["Sc", 0.6876, 0.828, 0.8296], ["O", 0.0109, 0.9887, 0.8112], ["O", 0.9742, 0.2794, 0.5091], ["Sc", 0.1697, 0.6214, 0.5285], ["O", 0.3228, 0.7029, 0.558], ["Zn", 0.3337, 0.0779, 0.9088], ["O", 0.9868, 0.9989, 0.9048], ["O", 0.9196, 0.2243, 0.7716], ["O", 0.518, 0.4978, 0.5547], ["Zn", 0.9274, 0.1175, 0.5184], ["O", 0.1079, 0.9013, 0.5797], ["O", 0.9256, 0.2053, 0.8609], ["Sc", 0.9002, 0.5812, 0.8703], ["O", 0.9189, 0.4413, 0.8276], ["O", 0.8006, 0.8777, 0.7824], ["O", 0.5268, 0.7826, 0.9449], ["Sc", 0.0842, 0.0656, 0.6061], ["O", 0.3817, 0.3695, 0.7211], ["Sc", 0.9513, 0.8061, 0.6095], ["Zn", 0.6308, 0.8473, 0.6006], ["Sc", 0.5423, 0.3722, 0.7609], ["Zn", 0.387, 0.4007, 0.5207], ["Zn", 0.591, 0.9175, 0.9101], ["Zn", 0.8744, 0.8626, 0.9125], ["Zn", 0.0806, 0.2765, 0.7765], ["Sc", 0.6228, 0.1717, 0.5128], ["O", 0.0316, 0.6565, 0.8363], ["Zn", 0.3635, 0.1186, 0.5212], ["O", 0.8074, 0.7699, 0.4815], ["O", 0.8317, 0.6698, 0.6204], ["O", 0.9945, 0.4595, 0.9052], ["O", 0.3143, 0.9608, 0.5374], ["Sc", 0.5133, 0.4087, 0.6753], ["O", 0.8301, 0.4967, 0.6935], ["Zn", 0.1324, 0.9049, 0.922]]}, "structure_after_r2scan": {"lattice_angstrom": [[11.229, 0.0, 0.0], [0.0, 11.229, 0.0], [0.0, 0.0, 32.288]], "sites_fractional": [["Ge", 0.0218, 0.0162, 0.4342], ["Ge", 0.2382, 0.2315, 0.4352], ["Ge", 0.9955, 0.4933, 0.4304], ["Ge", 0.261, 0.772, 0.4362], ["Ge", 0.4799, 0.9765, 0.4351], ["Ge", 0.7678, 0.2876, 0.4272], ["Ge", 0.5153, 0.5068, 0.431], ["Ge", 0.7261, 0.718, 0.4357], ["Ge", 0.3747, 0.1192, 0.3913], ["Ge", 0.3697, 0.6245, 0.3934], ["Ge", 0.8687, 0.12, 0.3934], ["Ge", 0.8734, 0.625, 0.3892], ["Si", 0.1363, 0.3779, 0.3921], ["Si", 0.1306, 0.8807, 0.3906], ["Si", 0.6282, 0.3858, 0.3847], ["Si", 0.6264, 0.8711, 0.3943], ["Si", 0.2498, 0.0012, 0.3469], ["Si", 0.2506, 0.5012, 0.3483], ["Si", 0.746, 0.9964, 0.3496], ["Si", 0.7532, 0.5035, 0.3447], ["Ge", 0.0024, 0.2507, 0.3501], ["Ge", 0.003, 0.7551, 0.3484], ["Ge", 0.501, 0.25, 0.348], ["Ge", 0.4986, 0.7515, 0.3495], ["Ge", 0.1264, 0.1236, 0.3043], ["Ge", 0.3736, 0.3764, 0.3043], ["Ge", 0.1264, 0.6236, 0.3043], ["Ge", 0.3736, 0.8764, 0.3043], ["Ge", 0.6264, 0.1236, 0.3043], ["Ge", 0.8736, 0.3764, 0.3043], ["Ge", 0.6264, 0.6236, 0.3043], ["Ge", 0.8736, 0.8764, 0.3043], ["Ge", 0.0014, 0.9986, 0.2599], ["Ge", 0.2486, 0.2514, 0.2599], ["Ge", 0.0014, 0.4986, 0.2599], ["Ge", 0.2486, 0.7514, 0.2599], ["Ge", 0.5014, 0.9986, 0.2599], ["Ge", 0.7486, 0.2514, 0.2599], ["Ge", 0.5014, 0.4986, 0.2599], ["Ge", 0.7486, 0.7514, 0.2599], ["Ge", 0.3736, 0.1236, 0.2164], ["Ge", 0.3736, 0.6236, 0.2164], ["Ge", 0.8736, 0.1236, 0.2164], ["Ge", 0.8736, 0.6236, 0.2164], ["Si", 0.1264, 0.3764, 0.2164], ["Si", 0.1264, 0.8764, 0.2164], ["Si", 0.6264, 0.3764, 0.2164], ["Si", 0.6264, 0.8764, 0.2164], ["Si", 0.2486, 0.9986, 0.1739], ["Si", 0.2486, 0.4986, 0.1739], ["Si", 0.7486, 0.9986, 0.1739], ["Si", 0.7486, 0.4986, 0.1739], ["Ge", 0.0014, 0.2514, 0.1739], ["Ge", 0.0014, 0.7514, 0.1739], ["Ge", 0.5014, 0.2514, 0.1739], ["Ge", 0.5014, 0.7514, 0.1739], ["Ge", 0.1264, 0.1236, 0.1304], ["Ge", 0.3736, 0.3764, 0.1304], ["Ge", 0.1264, 0.6236, 0.1304], ["Ge", 0.3736, 0.8764, 0.1304], ["Ge", 0.6264, 0.1236, 0.1304], ["Ge", 0.8736, 0.3764, 0.1304], ["Ge", 0.6264, 0.6236, 0.1304], ["Ge", 0.8736, 0.8764, 0.1304], ["Ge", 0.9983, 0.9956, 0.0845], ["Ge", 0.2531, 0.2497, 0.0872], ["Ge", 0.9988, 0.4997, 0.086], ["Ge", 0.2541, 0.7512, 0.0842], ["Ge", 0.4977, 0.999, 0.0848], ["Ge", 0.7561, 0.2452, 0.0861], ["Ge", 0.5002, 0.4978, 0.0856], ["Ge", 0.7582, 0.7464, 0.0836], ["Ge", 0.3648, 0.1195, 0.0405], ["Ge", 0.3761, 0.6201, 0.0392], ["Ge", 0.8722, 0.1178, 0.0389], ["Ge", 0.8738, 0.6128, 0.0363], ["Si", 0.1296, 0.3758, 0.0473], ["Si", 0.1263, 0.8748, 0.0414], ["Si", 0.629, 0.3696, 0.046], ["Si", 0.618, 0.862, 0.0452], ["Si", 0.2138, 0.0256, 0.9992], ["Si", 0.2281, 0.505, 0.0011], ["Si", 0.7471, 0.0569, 0.9798], ["Si", 0.7226, 0.4974, 0.9987], ["Ge", 0.0162, 0.2459, 0.0042], ["Ge", 0.0298, 0.725, 0.9973], ["Ge", 0.5273, 0.2203, 0.005], ["Ge", 0.5326, 0.7246, 0.9959], ["Zn", 0.4183, 0.8198, 0.5225], ["O", 0.0729, 0.8012, 0.7624], ["O", 0.185, 0.3539, 0.6547], ["Zn", 0.1232, 0.2167, 0.6885], ["Zn", 0.5962, 0.1097, 0.8538], ["Sc", 0.5604, 0.3325, 0.5853], ["O", 0.4593, 0.2394, 0.5404], ["O", 0.3251, 0.2254, 0.8865], ["O", 0.7435, 0.1632, 0.6478], ["O", 0.4949, 0.7769, 0.7193], ["O", 0.8701, 0.4014, 0.444], ["O", 0.189, 0.7544, 0.4849], ["Zn", 0.9119, 0.6379, 0.7003], ["Zn", 0.6797, 0.8373, 0.7318], ["O", 0.2841, 0.4273, 0.9649], ["Zn", 0.3091, 0.1779, 0.8269], ["Sc", 0.816, 0.3389, 0.6551], ["O", 0.6302, 0.6009, 0.9841], ["O", 0.9566, 0.9575, 0.6443], ["O", 0.172, 0.1591, 0.7412], ["O", 0.7458, 0.0412, 0.5203], ["Zn", 0.3049, 0.9727, 0.669], ["Zn", 0.0576, 0.325, 0.6138], ["O", 0.1238, 0.1331, 0.9875], ["Zn", 0.4296, 0.6009, 0.5918], ["Zn", 0.7308, 0.8694, 0.5235], ["O", 0.7864, 0.5293, 0.5291], ["O", 0.7676, 0.4203, 0.9592], ["O", 0.7355, 0.6988, 0.7043], ["Zn", 0.3418, 0.1851, 0.7345], ["O", 0.1331, 0.2176, 0.8328], ["O", 0.8276, 0.7587, 0.8642], ["O", 0.7919, 0.8751, 0.5814], ["O", 0.5173, 0.2766, 0.9536], ["O", 0.3459, 0.8365, 0.6385], ["Sc", 0.4686, 0.6382, 0.7629], ["Sc", 0.5789, 0.0915, 0.7588], ["O", 0.4382, 0.4789, 0.7977], ["O", 0.6452, 0.2859, 0.8667], ["O", 0.9279, 0.1072, 0.5786], ["O", 0.3501, 0.7645, 0.7894], ["O", 0.0076, 0.659, 0.5578], ["Zn", 0.2616, 0.835, 0.5891], ["Sc", 0.7988, 0.2793, 0.8165], ["Zn", 0.9057, 0.6479, 0.5069], ["O", 0.2597, 0.9692, 0.9559], ["Zn", 0.2604, 0.4805, 0.6841], ["Sc", 0.0577, 0.0629, 0.8577], ["Sc", 0.1294, 0.9858, 0.7641], ["O", 0.2069, 0.0969, 0.6493], ["O", 0.7615, 0.9226, 0.9634], ["Zn", 0.0484, 0.8599, 0.6977], ["O", 0.8964, 0.6244, 0.7623], ["Zn", 0.8222, 0.0767, 0.8935], ["O", 0.5621, 0.6901, 0.6238], ["O", 0.6181, 0.6118, 0.4583], ["O", 0.1359, 0.608, 0.9865], ["O", 0.4666, 0.4879, 0.8921], ["O", 0.5806, 0.7742, 0.5351], ["Sc", 0.8493, 0.0325, 0.7757], ["Zn", 0.0111, 0.5232, 0.7917], ["O", 0.7703, 0.1585, 0.9446], ["O", 0.5639, 0.5086, 0.7214], ["Sc", 0.9434, 0.7729, 0.8039], ["O", 0.4619, 0.2509, 0.6336], ["Zn", 0.1429, 0.9059, 0.5179], ["O", 0.3966, 0.533, 0.6485], ["O", 0.3902, 0.854, 0.4559], ["O", 0.4607, 0.0178, 0.8777], ["Zn", 0.0214, 0.3307, 0.8623], ["Sc", 0.378, 0.8939, 0.8372], ["O", 0.6129, 0.0821, 0.9986], ["Zn", 0.2919, 0.2344, 0.6216], ["O", 0.9617, 0.2214, 0.6688], ["O", 0.6448, 0.4185, 0.6361], ["Zn", 0.8838, 0.5428, 0.5818], ["O", 0.105, 0.1482, 0.4298], ["O", 0.286, 0.0053, 0.7966], ["O", 0.6987, 0.1239, 0.8024], ["O", 0.6293, 0.662, 0.7895], ["O", 0.0144, 0.9864, 0.4883], ["O", 0.4451, 0.4115, 0.4644], ["O", 0.0063, 0.7781, 0.9463], ["O", 0.5164, 0.7801, 0.8623], ["Zn", 0.2859, 0.4495, 0.7702], ["O", 0.6865, 0.2287, 0.5658], ["Zn", 0.6753, 0.3005, 0.9254], ["Sc", 0.5866, 0.4552, 0.8454], ["Sc", 0.7571, 0.0676, 0.589], ["O", 0.9105, 0.396, 0.6074], ["O", 0.1592, 0.2176, 0.5809], ["Sc", 0.3926, 0.901, 0.7477], ["O", 0.2941, 0.5906, 0.7296], ["O", 0.7108, 0.0156, 0.7197], ["O", 0.0126, 0.7261, 0.6651], ["O", 0.4441, 0.2061, 0.7873], ["O", 0.6951, 0.5597, 0.8751], ["Sc", 0.5745, 0.1138, 0.664], ["Zn", 0.2088, 0.7148, 0.7536], ["O", 0.2258, 0.9001, 0.7176], ["O", 0.2592, 0.2269, 0.4893], ["O", 0.5219, 0.9426, 0.7902], ["O", 0.9698, 0.9979, 0.7282], ["Zn", 0.5446, 0.6419, 0.9001], ["O", 0.2099, 0.9525, 0.8745], ["Zn", 0.1297, 0.3007, 0.5269], ["O", 0.1242, 0.4181, 0.7699], ["O", 0.5035, 0.052, 0.482], ["Sc", 0.8714, 0.0702, 0.6819], ["O", 0.2231, 0.4492, 0.5323], ["O", 0.4388, 0.049, 0.7087], ["Zn", 0.9374, 0.3638, 0.9508], ["O", 0.0322, 0.5576, 0.4785], ["O", 0.5837, 0.2449, 0.7137], ["Zn", 0.841, 0.3764, 0.5097], ["O", 0.6779, 0.4033, 0.7898], ["O", 0.5995, 0.9972, 0.6177], ["Zn", 0.623, 0.6003, 0.526], ["Sc", 0.6944, 0.5979, 0.6547], ["Sc", 0.7315, 0.553, 0.7508], ["O", 0.7098, 0.2765, 0.4777], ["O", 0.6963, 0.969, 0.8751], ["Zn", 0.4357, 0.7143, 0.6665], ["Sc", 0.3843, 0.3588, 0.9202], ["Sc", 0.6751, 0.8035, 0.8311], ["O", 0.9946, 0.9723, 0.8108], ["O", 0.9705, 0.2713, 0.5095], ["Sc", 0.1643, 0.612, 0.5276], ["O", 0.3154, 0.693, 0.5567], ["Zn", 0.316, 0.0651, 0.9075], ["O", 0.9719, 0.9847, 0.9051], ["O", 0.9018, 0.2077, 0.7716], ["O", 0.5118, 0.4884, 0.5541], ["Zn", 0.9167, 0.1116, 0.5189], ["O", 0.0982, 0.8905, 0.578], ["O", 0.9083, 0.1885, 0.8605], ["Sc", 0.8829, 0.5666, 0.8699], ["O", 0.9008, 0.4258, 0.8275], ["O", 0.7836, 0.8605, 0.7842], ["O", 0.5156, 0.7693, 0.9442], ["Sc", 0.0717, 0.0527, 0.6057], ["O", 0.3659, 0.3547, 0.7201], ["Sc", 0.9408, 0.7922, 0.6088], ["Zn", 0.6226, 0.8332, 0.6], ["Sc", 0.5257, 0.3563, 0.7603], ["Zn", 0.3826, 0.3929, 0.5188], ["Zn", 0.5644, 0.9008, 0.9076], ["Zn", 0.8599, 0.8492, 0.9154], ["Zn", 0.0636, 0.2596, 0.7762], ["Sc", 0.6182, 0.166, 0.5123], ["O", 0.0151, 0.6417, 0.8365], ["Zn", 0.3582, 0.1086, 0.5206], ["O", 0.8041, 0.7663, 0.4808], ["O", 0.8195, 0.6574, 0.6188], ["O", 0.9805, 0.4464, 0.9044], ["O", 0.3075, 0.9512, 0.5362], ["Sc", 0.4981, 0.3969, 0.675], ["O", 0.8152, 0.4823, 0.6934], ["Zn", 0.1189, 0.8917, 0.9217]]}, "definitions": "The barrier for holes is the channel's valence edge less the insulator's, and that for electrons is the insulator's conduction edge less the channel's. By our own rule, the glass's valence edge passes over one filled level for every 20 anions, which in oxides usually puts it 0.2 to 0.7 eV under the highest, and with nitrogen can put it further. Its conduction edge passes over up to as many empty levels that are spread over fewer than ten atoms.", "run_times": ["r²SCAN and HSE06 on the channel's crystal in our DFT code (8 atoms): 227 s on 16 vCPUs (AMD EPYC).", "melt, quench and vibrations of the glass with PET-MAD, 6 runs (121 atoms): 1,532 to 2,779 s each on 4 vCPUs (AMD EPYC, Intel Xeon).", "r²SCAN relaxation of the glass in our DFT code, 6 runs (121 atoms): 198 to 556 s each on 16 vCPUs (AMD EPYC, Intel Xeon).", "levels of the glass in our DFT code, once with HSE06 and twice with dielectric-dependent PBE0, 6 runs (121 atoms): 420 to 1,261 s each on 16 vCPUs (AMD EPYC, Intel Xeon).", "melt and quench of the insulator on the channel with PET-MAD, 10 runs (247 atoms): 689 to 1,807 s each on 16 vCPUs (AMD EPYC, Intel Xeon).", "r²SCAN relaxation of the stack in our DFT code, 10 runs (247 atoms): 240 to 1,325 s each on 16 vCPUs (AMD EPYC, Intel Xeon)."]}